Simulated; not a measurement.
{"formula": "ThSiSe", "space_group": "I4/mmm", "property": "band gap", "method": {"name": "HSE06, without phonons or spin–orbit coupling, but for the values that name the coupling", "program": "dft", "known_error": "In our tests HSE06 closed several narrow gaps, of up to 0.3 eV, and an optical one of 0.75 eV. A zero can also be false where the real crystal has a lower symmetry."}, "notes": ["The calculation keeps the crystal's symmetry, so it could miss a gap that needs orbitals or charges to order, or atoms to pair.", "The remaining notes are on the crystal's structure and ground state.", "A real form can lie above another if it is made at high pressure or temperature. DFT can also misrank two forms, as r²SCAN puts rutile above anatase, and hcp Co above bcc."], "caution": "The crystal's structure or ground state is in some doubt; see the notes after the results.", "values": {"band_gap_eV": 0.0, "band_gap_with_spin_orbit_eV": 0.0}, "structure": {"cell": {"a": 4.002, "c": 17.745}, "sites": [["Th", "4e", 0, 0, 0.1302], ["Si", "4c", 0, 0.5, 0], ["Se", "4e", 0, 0, 0.3113]], "relaxed_in": "r²SCAN", "starting_structure": "a calculated one from the Materials Project"}, "ground_state": {"method": "r²SCAN", "program": "dft", "energy_above_hull_meV_per_atom": 18, "band_gap_eV": 0.0, "band_gap_with_spin_orbit_eV": 0.0, "magnetic_order": "none"}, "notes_on_the_results": {"notes": ["The valence and conduction bands overlap, by at least 0.35 eV.", "When HSE06 is made self-consistent with spin–orbit coupling, any gap is still under 0.05 eV.", "The remaining notes are on the crystal's structure and ground state.", "The crystal lies 18 meV per atom above another structure of this formula, one from our own calculations in space group Imm2."]}, "run_times": {"this_property": ["HSE06 single point with band energies (6 atoms, 147 k-points, bands at 12 k-points): 2.8 min on 16 vCPUs (AMD EPYC).", "HSE06+SOC single point with band energies (6 atoms, 147 k-points, bands at 3 k-points): 6.3 min on 16 vCPUs (AMD EPYC).", "Together these used 2.4 vCPU-hours."]}}